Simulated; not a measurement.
{"formula": "SrRh2B2N", "space_group": "I4/mmm", "property": "surface energy and work function", "of": {"face": "(0 0 1)", "terminations": ["B, with 2 Rh at 1.10 Å beneath it as cut", "SrN, with B at 1.43 Å beneath it as cut"]}, "method": {"name": "r²SCAN on a slab", "program": "dft", "known_error": "In our r²SCAN tests, work functions were 0.2 eV too low on average and up to 0.7 (37 faces of 16 crystals), and five elements' mean surface energies within 21% of measurement; compounds' are untested."}, "notes": ["The surface stress is rough: in our test on one face of a metal, it went from 0.8 to 1.9 N/m with the mesh and the thickness.", "The cut breaks 6.7 B–N (1.43 Å) bonds per nm², for the two new faces together.", "The slab's two sides differ, so its energy and stress are their means, and any pair of numbers is in the order of the terminations.", "The slab is bare and stoichiometric. A learned potential (PET-OMat) chose its cut and starting positions, from which r²SCAN relaxed it, with its middle held. A reconstruction may have been missed, and no other thickness was tried."], "structure": {"cell": {"a": 3.851, "c": 10.154}, "sites": [["Sr", "2a", 0, 0, 0], ["Rh", "4d", 0, 0.5, 0.25], ["B", "4e", 0, 0, 0.3588], ["N", "2b", 0, 0, 0.5]], "relaxed_in": "r²SCAN", "starting_structure": "a calculated one, made by putting other elements into a structure from the Materials Project or the Crystallography Open Database and relaxing it with the learned potential PET-OMat", "slab": {"atoms": 36, "thickness_A": 15.2, "surface_cell": {"a": 5.45, "b": 5.45, "gamma": 90.0}}}, "values": {"mean_surface_energy_J_per_m2": 1.46, "work_function_eV": [5.22, 2.05], "mean_tensile_surface_stress_averaged_over_directions_N_per_m": 1.1, "outer_atoms_move_out_from_slab_middle_A": [{"B": -0.54}, {"N": 0.06, "Sr": 0.1}]}, "ground_state": {"method": "r²SCAN", "program": "dft", "energy_above_hull_meV_per_atom": 0, "magnetic_order": "none"}, "notes_on_the_results": {"notes": ["Relaxing doubles the face's cell."]}, "run_times": {"this_property": ["The learned potential PET-OMat, first guess at the structure, which DFT may not use (6 atoms): 14 s on 4 vCPUs (Intel Xeon).", "The learned potential PET-OMat, screening and relaxations of candidate slabs, 3 runs (at most 112 atoms): from 44 s (1 face) to 3.9 min (12 faces) on 16 vCPUs (AMD EPYC), summing to 5.5 min.", "r²SCAN relaxation in a fixed cell, 3 runs (cell with vacuum): from 19 s (30 atoms, 49 k-points, 5 steps) to 2.1 min (48 atoms, 35 k-points, 5 steps) on 16 vCPUs, summing to 3.3 min.", "r²SCAN single point, 5 runs: from 14 s (12 atoms, 1,300 k-points) to 2.6 min (48 atoms, 80 k-points, cell with vacuum) on 16 vCPUs, summing to 4.4 min.", "r²SCAN single point (6 atoms, 2,800 k-points): 1.8 min on 4 vCPUs (Intel Xeon).", "Together these used 3.7 vCPU-hours.", "These runs were for 3 cuts of its faces together."]}}